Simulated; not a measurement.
{"material": "SrGe on 3C-SiC(110)", "family": "contacts to silicon carbide", "design": {"semiconductor": "3C-SiC", "face": "(110)", "contact": "SrGe"}, "name": "SrGe on 3C-SiC(110)", "semiconductor": "3C-SiC", "semiconductor_face": "(110)", "contact": "SrGe", "contact_structure": "relaxed from COD 2311053", "contact_space_group": "Cmcm", "spin": "none, so any magnetic order is left out", "terminating_element": null, "segregated_element": null, "method": "Periodic cells of alternating semiconductor and contact, each with two interfaces and its own orientation of the contact, which takes the strain. The learned potential PET-MAD chose each cell's endings and arrangement. Our DFT code then relaxed all but the semiconductor's middle in r²SCAN (PAW, 480 eV). A barrier joins r²SCAN's Fermi level to the bulk's HSE06 band edges through the electrostatic potential in that middle, with spin–orbit coupling in the valence edge. It and the interface energy are means of the cell's two interfaces. The interface energy is against the bulk semiconductor and the strained contact, whose strain energy is the learned potential's, at the chemical potentials given, which are in the middle of any range that is left free, and against the pure element for any added atoms. That with no reservoir has each cell at the potentials that favour it least, of those that the two crystals allow. A relaxation has settled once its forces are under 0.12 eV/Å and the next step promises under 0.03 eV, or once they are under 0.35 eV/Å and two steps have gained under 0.03 eV.", "check_against_measurements": {"summary": "This method failed its comparison with measurements on such contacts. Against 8 published barriers of cleanly laid or reacted contacts on bare 6H-SiC, it was 0.39 eV off (root mean square), and 0.18 eV too high on average. Seven more, on oxygen-covered 3C-SiC, were 0.71 eV too low. Over all 15, the difference between two contacts was 0.51 eV off, which is worse than the 0.41 eV of predicting none, and had the right sign in only 12 of 23 pairs that differ by 0.2 eV or more. Most compounds, and interface energies, are unchecked. The calculated gaps are 0.11 to 0.14 eV under the measured ones in Hara's thesis (Kyoto University). So these values are this method's, and aren't known to be a real contact's.", "properties": {}}, "notes": ["with one cell, the barrier is that of the arrangement found, and another search could give a different one", "every interface is clean and at 0 K; the search lets the outer 3 to 4 Å of each crystal mix, which for a reactive metal can take up most or all of the contact, as that may be only 11 Å thick", "the search is short and can miss the lowest arrangement, and the barriers have no image lowering or band bending", "the k-mesh is shifted to leave out the zone's centre, so states at a band's very edge aren't sampled; a negative barrier means that the Fermi level lies in the band, and its size is rough", "VASP supplied the band edges' small steps from the k-mesh to the true extrema, and the spin–orbit shift"], "electron_barrier_eV": 0.67, "hole_barrier_eV": 1.56, "hse06_band_gap_eV": 2.22, "interface_energy_J_per_m2": 1.63, "interface_energy_with_no_reservoir_J_per_m2": 1.63, "values_are": "means over the cells", "cells_without_a_result": 0, "barrier_standard_error_eV": 0.27, "barrier_standard_error_is": "from the 0.27 eV by which such a contact's cells usually scatter", "chemical_potentials_against_the_elements_eV": {"Si": -0.36, "C": -0.36, "Sr": -0.73, "Ge": -0.73}, "cells": [{"contact_face": "(110)", "contact_strains_percent": [4.0, -0.5], "area_angstrom2": 53.6, "formula": "C56Ge12Si56Sr12", "electron_barrier_eV": 0.67, "hole_barrier_eV": 1.56, "interface_energy_J_per_m2": 1.63, "k_mesh": [4, 4, 1], "largest_force_eV_per_angstrom": 0.048, "relaxation_settled": true, "thickest_mixed_layer_angstrom": 0.0, "contact_atoms": 24, "contact_atoms_over_3.6_angstrom_from_the_semiconductors": 16, "structure_from_the_learned_potential": {"lattice_angstrom": [[6.157, 4.354, 0.0], [-6.157, 4.354, 0.0], [-3.954, -0.012, 34.72]], "species": ["Sr", "Sr", "Sr", "Sr", "Ge", "Ge", "C", "C", "Si", "Si", "Si", "Si", "C", "C", "Si", "Si", "C", "C", "C", "C", "Si", "Si", "Si", "C", "Si", "C", "Si", "C", "Si", "C", "Si", "C", "Si", "C", "Si", "C", "Si", "C", "Si", "C", "Si", "C", "Si", "C", "Si", "C", "Si", "C", "Si", "C", "Si", "C", "Si", "C", "Si", "C", "Si", "C", "Si", "C", "Si", "C", "Si", "C", "Si", "C", "Si", "C", "Si", "C", "Si", "C", "Si", "C", "Si", "C", "Si", "C", "Si", "C", "Si", "C", "Si", "C", "Si", "C", "Si", "Si", "C", "C", "C", "C", "Si", "Si", "C", "C", "Si", "Si", "Si", "Si", "C", "C", "Si", "Si", "C", "C", "C", "C", "Si", "Si", "C", "C", "Si", "Si", "Si", "Si", "C", "C", "Ge", "Ge", "Sr", "Sr", "Sr", "Sr", "Ge", "Ge", "Ge", "Ge", "Sr", "Sr", "Sr", "Sr", "Ge", "Ge", "Ge", "Ge"], "cartesian_positions_angstrom": [[2.918, 2.563, -12.098], [-3.239, 2.563, -12.098], [-0.013, 0.394, -10.764], [-0.013, 4.748, -10.764], [3.081, 4.862, -9.819], [-3.076, 4.862, -9.819], [-0.002, 7.501, -8.593], [-0.003, 3.147, -8.593], [1.603, 2.221, -8.437], [1.604, 6.575, -8.438], [-1.607, 6.57, -8.435], [-1.607, 2.216, -8.435], [3.078, 3.383, -8.428], [-3.079, 3.383, -8.428], [-0.0, 4.311, -7.024], [-0.001, 8.664, -7.024], [1.538, 1.083, -6.929], [1.538, 5.437, -6.929], [-1.539, 5.438, -6.925], [-1.539, 1.084, -6.925], [3.078, 4.385, -6.869], [-3.079, 4.385, -6.869], [1.525, 6.532, -5.385], [-0.0, 3.278, -5.413], [-1.525, 6.533, -5.384], [-3.079, 3.252, -5.377], [-1.525, 2.179, -5.384], [3.078, 3.252, -5.377], [1.525, 2.178, -5.385], [0.0, 7.632, -5.413], [-3.079, 4.354, -3.848], [1.539, 5.442, -3.848], [0.0, 0.0, -3.848], [-1.539, 5.442, -3.848], [0.0, 4.354, -3.848], [-1.539, 1.088, -3.848], [3.079, 4.354, -3.848], [1.539, 1.088, -3.848], [-1.539, 6.531, -2.309], [-3.079, 3.265, -2.309], [1.539, 2.177, -2.309], [0.0, 7.619, -2.309], [1.539, 6.531, -2.309], [0.0, 3.265, -2.309], [-1.539, 2.177, -2.309], [3.079, 3.265, -2.309], [-6.157, 4.354, -0.77], [-1.539, 5.442, -0.77], [3.079, 4.354, -0.77], [1.539, 1.088, -0.77], [-3.079, 4.354, -0.77], [1.539, 5.442, -0.77], [0.0, 4.354, -0.77], [-1.539, 1.088, -0.77], [1.539, 2.177, 0.77], [0.0, 7.619, 0.77], [-1.539, 2.177, 0.77], [3.079, 3.265, 0.77], [-1.539, 6.531, 0.77], [-3.079, 3.265, 0.77], [1.539, 6.531, 0.77], [0.0, 3.265, 0.77], [3.079, 4.354, 2.309], [1.539, 1.088, 2.309], [0.0, 4.354, 2.309], [-1.539, 1.088, 2.309], [-6.157, 4.354, 2.309], [-1.539, 5.442, 2.309], [-3.079, 4.354, 2.309], [1.539, 5.442, 2.309], [-1.539, 2.177, 3.848], [3.079, 3.265, 3.848], [1.539, 6.531, 3.848], [0.0, 3.265, 3.848], [1.539, 2.177, 3.848], [0.0, 7.619, 3.848], [-1.539, 6.531, 3.848], [-3.079, 3.265, 3.848], [0.001, 4.353, 5.39], [-1.539, 1.087, 5.384], [-3.08, 4.353, 5.39], [1.539, 5.443, 5.396], [3.077, 4.353, 5.389], [-4.617, 5.444, 5.396], [0.002, -0.0, 5.39], [-1.539, 5.441, 5.385], [-1.539, 6.529, 6.922], [-1.539, 2.175, 6.922], [-3.08, 3.264, 6.929], [3.077, 3.264, 6.929], [0.003, 7.618, 6.93], [0.002, 3.265, 6.931], [1.539, 2.177, 6.945], [1.54, 6.53, 6.946], [-1.539, 1.075, 8.454], [-1.539, 5.428, 8.455], [-3.092, 4.354, 8.467], [3.067, 4.353, 8.467], [0.014, 4.354, 8.469], [0.013, -0.0, 8.468], [1.538, 1.098, 8.501], [1.541, 5.451, 8.501], [-1.54, 2.205, 9.95], [-1.539, 6.558, 9.95], [-3.079, 3.258, 10.007], [3.078, 3.258, 10.007], [0.001, 7.612, 10.012], [0.001, 3.258, 10.012], [1.54, 2.132, 10.111], [1.54, 6.486, 10.111], [-1.54, 1.202, 11.509], [-1.541, 5.556, 11.509], [3.147, 4.387, 11.519], [-3.011, 4.387, 11.519], [-0.066, 0.038, 11.521], [-0.066, 4.392, 11.521], [1.541, 5.318, 11.674], [-4.617, 5.318, 11.674], [-1.552, 2.68, 12.894], [-1.552, 7.034, 12.894], [1.538, 6.914, 13.849], [1.538, 2.56, 13.849], [4.766, 4.73, 15.182], [-1.391, 4.73, 15.182], [1.67, 4.752, 16.346], [-4.487, 4.752, 16.346], [0.211, 2.567, 17.063], [0.211, 6.921, 17.063], [-2.897, 2.568, 18.308], [3.26, 2.568, 18.308], [0.47, 0.39, 19.502], [0.47, 4.743, 19.502], [3.52, 4.742, 20.748], [-2.637, 4.742, 20.748], [2.056, 2.575, 21.456], [2.056, 6.929, 21.456]]}, "structure_relaxed_in_r2scan": {"lattice_angstrom": [[6.157, 4.354, 0.0], [-6.157, 4.354, 0.0], [-3.902, -0.008, 34.814]], "species": ["Sr", "Sr", "Sr", "Sr", "Ge", "Ge", "C", "C", "Si", "Si", "Si", "Si", "C", "C", "Si", "Si", "C", "C", "C", "C", "Si", "Si", "Si", "C", "Si", "C", "Si", "C", "Si", "C", "Si", "C", "Si", "C", "Si", "C", "Si", "C", "Si", "C", "Si", "C", "Si", "C", "Si", "C", "Si", "C", "Si", "C", "Si", "C", "Si", "C", "Si", "C", "Si", "C", "Si", "C", "Si", "C", "Si", "C", "Si", "C", "Si", "C", "Si", "C", "Si", "C", "Si", "C", "Si", "C", "Si", "C", "Si", "C", "Si", "C", "Si", "C", "Si", "C", "Si", "Si", "C", "C", "C", "C", "Si", "Si", "C", "C", "Si", "Si", "Si", "Si", "C", "C", "Si", "Si", "C", "C", "C", "C", "Si", "Si", "C", "C", "Si", "Si", "Si", "Si", "C", "C", "Ge", "Ge", "Sr", "Sr", "Sr", "Sr", "Ge", "Ge", "Ge", "Ge", "Sr", "Sr", "Sr", "Sr", "Ge", "Ge", "Ge", "Ge"], "cartesian_positions_angstrom": [[2.904, 2.557, -12.157], [-3.253, 2.557, -12.157], [-0.019, 0.402, -10.766], [-0.019, 4.755, -10.766], [3.092, 4.857, -9.82], [-3.065, 4.857, -9.82], [-0.0, 7.5, -8.594], [-0.0, 3.146, -8.594], [1.609, 2.222, -8.441], [1.608, 6.576, -8.441], [-1.609, 6.571, -8.438], [-1.609, 2.218, -8.438], [3.08, 3.389, -8.415], [-3.077, 3.389, -8.414], [0.0, 4.316, -7.018], [0.0, 8.67, -7.018], [1.539, 1.087, -6.926], [1.539, 5.441, -6.926], [-1.538, 5.44, -6.922], [-1.538, 1.087, -6.922], [3.079, 4.387, -6.865], [-3.078, 4.387, -6.865], [1.524, 6.532, -5.387], [0.0, 3.278, -5.41], [-1.524, 6.532, -5.386], [-3.078, 3.252, -5.373], [-1.523, 2.178, -5.386], [3.079, 3.252, -5.373], [1.524, 2.178, -5.387], [0.0, 7.632, -5.41], [-3.079, 4.354, -3.848], [1.539, 5.442, -3.848], [0.0, 0.0, -3.848], [-1.539, 5.442, -3.848], [0.0, 4.354, -3.848], [-1.539, 1.088, -3.848], [3.079, 4.354, -3.848], [1.539, 1.088, -3.848], [-1.539, 6.531, -2.309], [-3.079, 3.265, -2.309], [1.539, 2.177, -2.309], [0.0, 7.619, -2.309], [1.539, 6.531, -2.309], [0.0, 3.265, -2.309], [-1.539, 2.177, -2.309], [3.079, 3.265, -2.309], [-6.157, 4.354, -0.77], [-1.539, 5.442, -0.77], [3.079, 4.354, -0.77], [1.539, 1.088, -0.77], [-3.079, 4.354, -0.77], [1.539, 5.442, -0.77], [0.0, 4.354, -0.77], [-1.539, 1.088, -0.77], [1.539, 2.177, 0.77], [0.0, 7.619, 0.77], [-1.539, 2.177, 0.77], [3.079, 3.265, 0.77], [-1.539, 6.531, 0.77], [-3.079, 3.265, 0.77], [1.539, 6.531, 0.77], [0.0, 3.265, 0.77], [3.079, 4.354, 2.309], [1.539, 1.088, 2.309], [0.0, 4.354, 2.309], [-1.539, 1.088, 2.309], [-6.157, 4.354, 2.309], [-1.539, 5.442, 2.309], [-3.079, 4.354, 2.309], [1.539, 5.442, 2.309], [-1.539, 2.177, 3.848], [3.079, 3.265, 3.848], [1.539, 6.531, 3.848], [0.0, 3.265, 3.848], [1.539, 2.177, 3.848], [0.0, 7.619, 3.848], [-1.539, 6.531, 3.848], [-3.079, 3.265, 3.848], [-0.0, 4.353, 5.388], [-1.54, 1.088, 5.382], [-3.08, 4.353, 5.387], [1.538, 5.442, 5.394], [3.076, 4.353, 5.387], [-4.619, 5.442, 5.394], [-0.0, -0.0, 5.388], [-1.54, 5.441, 5.382], [-1.541, 6.528, 6.917], [-1.541, 2.174, 6.918], [-3.082, 3.264, 6.925], [3.075, 3.264, 6.925], [-0.001, 7.618, 6.927], [-0.0, 3.263, 6.926], [1.538, 2.177, 6.94], [1.537, 6.531, 6.94], [-1.543, 1.075, 8.448], [-1.542, 5.429, 8.447], [-3.096, 4.353, 8.463], [3.06, 4.352, 8.463], [0.011, 4.353, 8.464], [0.01, -0.001, 8.465], [1.536, 1.098, 8.494], [1.536, 5.452, 8.493], [-1.544, 2.207, 9.941], [-1.544, 6.561, 9.941], [-3.085, 3.261, 9.999], [3.072, 3.261, 9.999], [-0.004, 7.616, 10.004], [-0.004, 3.262, 10.003], [1.534, 2.136, 10.098], [1.535, 6.49, 10.098], [-1.547, 1.209, 11.49], [-1.546, 5.563, 11.49], [3.142, 4.392, 11.515], [-3.014, 4.392, 11.515], [-0.076, 0.043, 11.517], [-0.075, 4.397, 11.517], [1.533, 5.32, 11.672], [-4.623, 5.32, 11.672], [-1.564, 2.676, 12.896], [-1.564, 7.03, 12.896], [1.542, 6.929, 13.839], [1.542, 2.576, 13.839], [4.769, 4.73, 15.221], [-1.388, 4.73, 15.221], [1.646, 4.754, 16.376], [-4.512, 4.754, 16.377], [0.267, 2.571, 17.071], [0.267, 6.924, 17.071], [-2.886, 2.572, 18.357], [3.271, 2.572, 18.357], [0.487, 0.395, 19.51], [0.487, 4.749, 19.51], [3.496, 4.746, 20.797], [-2.661, 4.746, 20.797], [2.12, 2.574, 21.494], [2.12, 6.928, 21.494]]}}], "run_times": ["structure search with the learned potential PET-MAD, 3 runs (136 to 158 atoms): 476 to 649 s each on 16 vCPUs (AMD EPYC).", "r²SCAN relaxation in our DFT code (136 atoms): 55 s on 16 vCPUs (AMD EPYC).", "r²SCAN single point in our DFT code (136 atoms): 270 s on 16 vCPUs (Intel Xeon)."]}